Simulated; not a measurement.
{"formula": "Tb2Si2O7", "space_group": "P-1", "property": "band gap", "method": {"name": "HSE06, without phonons or spin–orbit coupling", "program": "our DFT code"}, "notes": ["Real 4f levels can lie within the gap, and absorb light below it.", "Coordinates of k are in the reciprocal axes of the conventional cell.", "The remaining notes are on the crystal's structure and ground state.", "Tb is calculated as trivalent, with its 4f electrons held in the core, so their moment and levels are left out. Its PAW file is pslibrary's, regenerated with an added f projector that was set by agreement with VASP."], "values": {"band_gap_eV": 6.45, "gap_type": "indirect", "valence_top_at": "zone-boundary point k = (0, 0.5, −0.5)", "conduction_bottom_at": "Γ", "least_direct_gap_eV": 6.59, "least_direct_gap_at": "Γ"}, "structure": {"cell": {"a": 6.628, "b": 6.655, "c": 12.049, "alpha": 94.2, "beta": 90.87, "gamma": 91.72}, "sites": [["Tb", "2i", 0.0513, 0.326, 0.1158], ["Tb", "2i", 0.1171, 0.0886, 0.3591], ["Tb", "2i", 0.3268, 0.8264, 0.1085], ["Tb", "2i", 0.369, 0.225, 0.632], ["Si", "2i", 0.1451, 0.6249, 0.3821], ["Si", "2i", 0.1549, 0.1503, 0.8839], ["Si", "2i", 0.3766, 0.7281, 0.5955], ["Si", "2i", 0.4886, 0.6676, 0.8254], ["O", "2i", 0.0009, 0.3347, 0.918], ["O", "2i", 0.0018, 0.9894, 0.8145], ["O", "2i", 0.0358, 0.2301, 0.5733], ["O", "2i", 0.0745, 0.4174, 0.3139], ["O", "2i", 0.2273, 0.9075, 0.6228], ["O", "2i", 0.2308, 0.0856, 0.0035], ["O", "2i", 0.2877, 0.7789, 0.314], ["O", "2i", 0.2885, 0.5747, 0.4909], ["O", "2i", 0.3015, 0.7094, 0.9064], ["O", "2i", 0.3482, 0.2114, 0.8137], ["O", "2i", 0.3565, 0.4879, 0.1261], ["O", "2i", 0.3784, 0.1385, 0.2108], ["O", "2i", 0.4001, 0.5733, 0.696], ["O", "2i", 0.4155, 0.1717, 0.4458]], "relaxed_in": "r²SCAN", "starting_structure": "a measured one from the Crystallography Open Database"}, "ground_state": {"method": "r²SCAN", "program": "our DFT code", "energy_above_hull_meV_per_atom": 0, "band_gap_eV": 5.39, "magnetic_order_without_4f_moments": "none"}, "notes_on_the_results": {"notes": ["The remaining notes are on the crystal's structure and ground state.", "Tb's filled 4f level can really lie above the anions' bands, and narrow the gap greatly. Tb₂O₃'s measured optical gap is 3.8 eV (quoted by Gillen et al., arXiv:1208.0503), while in our test HSE06 gave 5.1 with Tb's 4f shell frozen."], "on_the_method": {"known_error": "In our tests on 19 crystals other than halides to which it gave over 6 eV, HSE06 missed the measured gap, mostly an edge of absorption, by 0.65 eV on average, and was usually too narrow."}}, "run_times": {"this_property": ["Our DFT code, HSE06 single point with band energies (44 atoms, 12 k-points, bands at 6 k-points): 10 min on 16 vCPUs (AMD EPYC)."]}}